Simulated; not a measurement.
{"series": "Capture at the levels of Sn_Zn–v_Zn in wurtzite ZnO", "what_changes": "the charge", "about": "These values are gathered from the members' own records, and the series may have further members that aren't given here. A pair of members is compared in the methods that have both. The methods disagree on it if two put it in opposite orders, each by more than any stated margin, and it's otherwise too close to tell if one is within that margin. Signs are counted likewise. A percentage is null where the mean size is within the margin. Agreement between methods doesn't show that they're right.", "quantities": [{"quantity": "the level above the valence band, in eV", "methods_and_checks": ["DFT, in supercells of 120 to 224 sites, with the screened hybrid HSE06, r²SCAN with 1/ε∞ of exact exchange (DD-r²SCAN), the middle-range hybrid HISS and plain r²SCAN. Each has its own band edges and its own curves, along the line between the two charges' minima. A small v is a vacancy. HSE06's levels passed their lab check, missing 55 measured ones, mostly in Si, Ge and GaN, by 0.13 eV on average (10% of the gap), while HISS's and r²SCAN's failed it. HSE06's differences within a host missed by 0.14 eV, nearly their own mean size, its only three in oxides were about 0.4 eV too shallow, and no gate oxide or silicon nitride was checked."], "members": [{"member": "(+2/+1)", "note": "Its own record has further notes.", "HSE06": 0.08, "DD-r²SCAN": 0.6}, {"member": "(+1/0)", "note": "It's outside the gap in r²SCAN.", "HSE06": 0.49, "DD-r²SCAN": 1.01, "r²SCAN": -0.02}], "agreement": {"margin": 0.03, "all methods": {"on_each_member's_sign": {"disagree": 0}, "on_each_pair's_order": {"disagree": 0}}, "DD-r²SCAN against HSE06": {"on_each_member's_sign": {"disagree": 0}, "on_each_pair's_order": {"disagree": 0}, "mean_difference": 0.52, "mean_absolute_difference_as_percent_of_the_mean_size": 182.5, "mean_absolute_difference_in_changes_between_members_as_percent_of_their_mean_size": 0.0}}}, {"quantity": "the mean of the two charges' relaxation energies, in eV", "methods_and_checks": ["DFT, in supercells of 120 to 224 sites, with the screened hybrid HSE06, r²SCAN with 1/ε∞ of exact exchange (DD-r²SCAN), the middle-range hybrid HISS and plain r²SCAN. Each has its own band edges and its own curves, along the line between the two charges' minima. A small v is a vacancy. These missed their lab check: 20 in HSE06, mostly in GaN, were too large by 0.17 eV on average (53% of their mean), as an offset and not a factor, though changes within a host were good to 28%."], "members": [{"member": "(+2/+1)", "note": "Its own record has further notes. HSE06's rests on an extended curve.", "DD-r²SCAN": 0.89}, {"member": "(+1/0)", "note": "r²SCAN's rests on an extended curve.", "HSE06": 0.72, "DD-r²SCAN": 0.87, "r²SCAN": 0.28}]}, {"quantity": "the classical barrier to capturing an electron, in eV, where the level is in the gap and the curves give one under 2.5", "methods_and_checks": ["DFT, in supercells of 120 to 224 sites, with the screened hybrid HSE06, r²SCAN with 1/ε∞ of exact exchange (DD-r²SCAN), the middle-range hybrid HISS and plain r²SCAN. Each has its own band edges and its own curves, along the line between the two charges' minima. A small v is a vacancy. These missed their lab check: half of 16 in HSE06 were 0.12 to 2.3 eV where the measured activation energy is under 0.09, so a high one doesn't show that the real capture is slow."], "members": [{"member": "(+2/+1)", "note": "Its own record has further notes. HSE06's is 0.8 to 1.4, by where the extension begins. DD-r²SCAN's rests on an extended curve. In HSE06 the range of the electron's barrier includes an extension from a point at which two orbitals seem to mix, which tends to be too high."}, {"member": "(+1/0)"}]}, {"quantity": "the classical barrier to capturing a hole, in eV, where the level is in the gap and the curves give one under 2.5", "methods_and_checks": ["DFT, in supercells of 120 to 224 sites, with the screened hybrid HSE06, r²SCAN with 1/ε∞ of exact exchange (DD-r²SCAN), the middle-range hybrid HISS and plain r²SCAN. Each has its own band edges and its own curves, along the line between the two charges' minima. A small v is a vacancy. These missed their lab check: half of 16 in HSE06 were 0.12 to 2.3 eV where the measured activation energy is under 0.09, so a high one doesn't show that the real capture is slow."], "members": [{"member": "(+2/+1)", "note": "Its own record has further notes.", "DD-r²SCAN": 0.02}, {"member": "(+1/0)", "note": "DD-r²SCAN's rests on an extended curve.", "HSE06": 0.0, "DD-r²SCAN": 0.01}]}]}